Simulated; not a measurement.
{"material": "amorphous C₅₀Si₅₀ at 2.539 g/cm³", "family": "covalent amorphous films", "design": {"base": "Si", "second": "C", "second_percent": 50, "third": null, "third_percent": 0, "fourth": null, "fourth_percent": 0, "packing": 98}, "nominal_atomic_percent": {"C": 50.0, "Si": 50.0}, "method": "One cell of this glass, which learned potentials quenched from the melt and DFT then relaxed. One cell's values scatter about the glass's. Springs hindered gas molecules from forming while it was hot, and where there is Si they also hinder any O from bonding to C or H. The density is an input. So fast a quench leaves far more dangling bonds than a real film has, and the composition may really crystallise or unmix. VASP then calculated the cells in r²SCAN+rVV10 at one k-point, without spin. A cell counts as relaxed if no force is over 0.15 eV/Å. A learned potential proposes how the ions follow a strain or a field, and directions in which it slides are pinned. That can leave one cell's modulus a fifth too high. The moduli are Voigt's averages, an upper bound. Neighbours are counted within 0.4 Å of the sum of their covalent radii but not across four-membered rings, and their means are over the atoms other than hydrogen. The mean bond length averages each kind of bond's median, and leaves out bonds to hydrogen. The formation energy is from the elements' crystals and molecules, whose runs had their own cutoff and k-meshes, with no correction. The electrons' responses are plain r²SCAN's. The spectrum is of independent electrons on a finer mesh, with the empty bands raised by HSE06's shift. The index is at 633 nm, from ε∞ in a finite field, with that spectrum's dispersion. A defect's absorption can pull a cell's index below √ε∞.", "check_against_measurements": {"summary": "Against measurements on deposited films, at their measured densities, this method's mean error, and its root-mean-square error in a change, were: Young's modulus 15% high and 31% (9 cases, and 4 with no value); index 31% high and 76% (10 cases, and 7 with no value); dielectric constant κ 4% low and 23% (13 cases, and 1 with no value). Over amorphous materials of all sorts, they were 1% high and 2% for 50 bond lengths, and 1% high and 13% for 53 coordination numbers. The index did no better than predicting no change. No formation energy or thermal conductivity was compared.", "properties": {"Young's modulus": {"bar": "missed, with an error in a change of 31%, against a bar of 22% and 143% for predicting no change", "least_change_taken_as_resolved": "37%"}, "dielectric constant κ": {"bar": "missed, with an error in a change of 23%, against a bar of 15% and 40% for predicting no change", "least_change_taken_as_resolved": "27%"}, "mean bond length": {"bar": "missed, with an error in a change of 2.7% among films, against a bar of 2% and 22% for predicting no change", "least_change_taken_as_resolved": "4%"}, "mean coordination number": {"bar": "missed, with an error in a change of 13% (15% among films), against a bar of 10% and 69% for predicting no change", "least_change_taken_as_resolved": "17%"}}, "failed": {"refractive index": "an error in a change of 76%, against a bar of 3.5% and 18% for predicting no change"}}, "atoms_in_the_cell": {"C": 50, "Si": 50}, "density_g_per_cm3": 2.539, "youngs_modulus_gpa": 239.11, "mean_coordination": 3.84, "mean_bond_length_angstrom": 1.943, "formation_energy_ev_per_atom": 0.247, "pressure_gpa": -13.325, "static_dielectric_constant": 13.308, "refractive_index": 2.793, "bulk_modulus_gpa": 98.678, "shear_modulus_gpa": 109.069, "electronic_dielectric_constant": 8.18, "hse06_gap_between_levels_at_gamma_ev": 1.021, "failures": [], "structure_from_the_learned_potential": {"cubic_cell_side_angstrom": 10.945, "positions_angstrom": {"C": [[7.466, 3.755, 3.045], [10.092, 10.785, 10.798], [6.336, 8.607, 4.035], [1.045, 7.73, 4.755], [7.565, 1.595, 0.845], [3.446, 10.044, 4.506], [8.568, 9.699, 2.673], [6.757, 7.399, 0.824], [2.816, 8.364, 2.119], [0.874, 6.822, 7.754], [10.525, 8.38, 4.812], [3.69, 6.401, 0.104], [10.402, 4.532, 3.845], [10.297, 5.319, 5.246], [4.385, 9.113, 10.164], [9.655, 4.636, 8.36], [8.851, 7.403, 6.853], [3.825, 6.291, 9.46], [1.678, 2.357, 3.118], [10.794, 7.347, 1.955], [5.221, 5.328, 2.985], [1.409, 8.64, 10.404], [5.502, 10.291, 1.401], [8.966, 4.948, 0.586], [7.307, 10.059, 9.533], [7.355, 2.138, 8.436], [5.274, 0.484, 6.93], [2.847, 9.073, 7.283], [5.887, 4.368, 0.133], [2.174, 5.449, 2.689], [6.462, 5.903, 5.721], [5.108, 1.409, 10.048], [4.822, 2.229, 2.058], [10.512, 9.669, 8.119], [5.822, 8.255, 7.266], [7.02, 5.75, 8.892], [4.747, 3.804, 7.802], [0.946, 5.552, 10.482], [3.837, 7.162, 4.961], [0.632, 10.301, 2.483], [2.969, 3.403, 0.478], [8.135, 10.404, 6.265], [9.145, 2.588, 5.797], [5.488, 3.076, 5.057], [8.337, 6.622, 3.424], [6.266, 0.417, 3.856], [2.32, 4.742, 5.457], [2.657, 0.277, 1.005], [9.48, 7.483, 9.917], [9.64, 1.569, 2.866]], "Si": [[9.705, 5.796, 2.402], [9.096, 2.99, 3.858], [7.758, 4.068, 8.167], [5.525, 7.539, 5.393], [9.231, 9.445, 9.686], [9.602, 9.153, 6.525], [7.021, 1.042, 10.038], [0.382, 1.157, 2.988], [7.48, 8.065, 2.586], [5.968, 4.226, 6.365], [3.095, 8.152, 0.328], [5.31, 5.037, 9.279], [7.121, 6.83, 7.293], [1.547, 7.218, 2.846], [1.032, 6.156, 5.864], [3.69, 10.513, 6.326], [6.1, 9.07, 0.024], [2.963, 4.26, 7.141], [1.336, 4.063, 3.687], [8.996, 0.516, 1.508], [9.321, 6.905, 5.061], [4.703, 2.948, 0.308], [0.156, 7.328, 0.06], [9.959, 6.635, 8.199], [7.575, 3.633, 1.086], [0.934, 10.319, 0.51], [9.728, 4.092, 6.538], [7.975, 6.444, 10.551], [6.144, 0.963, 2.035], [6.948, 5.456, 3.852], [5.709, 1.371, 5.283], [8.607, 1.32, 7.042], [4.235, 10.86, 0.018], [7.563, 10.124, 4.325], [1.208, 8.69, 8.382], [4.259, 8.198, 8.488], [10.279, 4.674, 10.174], [5.316, 5.931, 1.111], [2.428, 5.074, 0.78], [5.388, 1.964, 8.25], [6.651, 9.96, 7.526], [3.619, 5.736, 3.904], [2.67, 8.433, 5.354], [5.12, 9.865, 3.363], [5.58, 3.443, 3.25], [2.466, 10.043, 2.619], [2.023, 5.707, 8.838], [10.404, 0.534, 8.754], [10.297, 9.014, 2.998], [2.852, 2.08, 1.754]]}}, "structure_relaxed_by_dft": {"cubic_cell_side_angstrom": 10.945, "positions_angstrom": {"C": [[7.441, 3.732, 3.056], [10.034, 10.73, 10.883], [6.235, 8.531, 4.04], [1.039, 7.796, 4.73], [7.544, 1.578, 0.868], [3.44, 10.033, 4.504], [8.505, 9.666, 2.705], [6.753, 7.37, 0.84], [2.861, 8.305, 2.134], [0.837, 6.86, 7.757], [10.506, 8.393, 4.804], [3.695, 6.38, 0.072], [10.353, 4.508, 3.755], [10.467, 5.29, 5.207], [4.38, 9.099, 10.158], [9.653, 4.637, 8.325], [8.853, 7.379, 6.829], [3.848, 6.309, 9.396], [1.622, 2.336, 3.012], [10.76, 7.354, 1.945], [5.228, 5.327, 2.984], [1.405, 8.643, 10.389], [5.467, 10.276, 1.412], [8.958, 4.948, 0.579], [7.304, 10.051, 9.531], [7.352, 2.115, 8.456], [5.266, 0.47, 6.956], [2.825, 9.073, 7.271], [5.905, 4.354, 0.148], [2.137, 5.439, 2.66], [6.457, 5.874, 5.742], [5.099, 1.394, 10.074], [4.791, 2.215, 2.072], [10.497, 9.699, 8.098], [5.806, 8.221, 7.275], [7.064, 5.755, 8.914], [4.86, 3.809, 7.896], [0.929, 5.55, 10.492], [3.697, 6.991, 5.147], [0.614, 10.26, 2.473], [2.952, 3.367, 0.413], [8.091, 10.372, 6.265], [9.153, 2.602, 5.804], [5.461, 3.059, 5.101], [8.331, 6.6, 3.457], [6.231, 0.39, 3.871], [2.965, 5.635, 5.745], [2.631, 0.246, 0.996], [9.459, 7.501, 9.904], [9.593, 1.514, 2.894]], "Si": [[9.652, 5.804, 2.355], [9.041, 2.957, 3.87], [7.753, 4.034, 8.153], [5.481, 7.461, 5.442], [9.241, 9.489, 9.659], [9.581, 9.153, 6.518], [7.021, 1.026, 10.056], [0.322, 1.098, 2.945], [7.436, 8.032, 2.617], [6.049, 4.182, 6.414], [3.088, 8.136, 0.318], [5.386, 5.036, 9.322], [7.13, 6.819, 7.303], [1.514, 7.232, 2.826], [1.122, 6.28, 5.875], [3.681, 10.536, 6.373], [6.101, 9.062, 0.026], [3.266, 4.591, 7.295], [1.102, 4.0, 3.22], [8.944, 0.442, 1.532], [9.371, 6.869, 5.066], [4.703, 2.942, 0.317], [0.122, 7.361, 0.044], [9.936, 6.661, 8.191], [7.57, 3.619, 1.086], [0.886, 10.32, 0.492], [9.912, 4.036, 6.518], [7.981, 6.457, 10.548], [6.128, 0.945, 2.051], [6.953, 5.435, 3.878], [5.706, 1.348, 5.312], [8.649, 1.284, 7.083], [4.227, 10.848, 0.024], [7.497, 10.073, 4.363], [1.18, 8.715, 8.376], [4.245, 8.186, 8.484], [10.264, 4.697, 10.158], [5.338, 5.923, 1.103], [2.452, 5.041, 0.714], [5.394, 1.946, 8.295], [6.641, 9.944, 7.544], [3.619, 5.752, 3.791], [2.642, 8.498, 5.337], [5.082, 9.846, 3.363], [5.568, 3.416, 3.27], [2.447, 9.998, 2.586], [1.952, 5.759, 8.866], [10.553, 0.639, 8.61], [10.249, 9.004, 2.999], [2.868, 2.047, 1.694]]}}, "run_times": ["melt and quenches on learned NEPs in LAMMPS, and an anneal on PET-MAD-S 1.6, 6 runs (100 atoms): 2,349 to 5,403 s each on 4 vCPUs (AMD EPYC, Intel Xeon).", "r²SCAN+rVV10 relaxation in VASP, 6 runs (100 atoms): 251 to 962 s each on 16 vCPUs (AMD EPYC, Intel Xeon).", "r²SCAN response to a field in VASP, 4 runs (100 atoms): 563 to 1,937 s each on 16 vCPUs (AMD EPYC, Intel Xeon).", "r²SCAN+rVV10 force constants in VASP, 4 runs (100 atoms): 459 to 807 s each on 16 vCPUs (AMD EPYC, Intel Xeon).", "r²SCAN+rVV10 elastic constants in VASP, 6 runs (100 atoms): 517 to 1,372 s each on 16 vCPUs (AMD EPYC, Intel Xeon).", "HSE06 levels in VASP, 4 runs (100 atoms): 65 to 117 s each on 16 vCPUs (AMD EPYC, Intel Xeon).", "r²SCAN optical spectrum in VASP, 4 runs (100 atoms): 262 to 390 s each on 16 vCPUs (AMD EPYC, Intel Xeon)."]}